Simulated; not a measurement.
{"formula": "C10H16FeN6O2", "space_group": "Cc", "property": "Mössbauer parameters", "of": {"nucleus": "57Fe"}, "method": {"name": "r²SCAN+rVV10", "program": "dft", "known_error": "In our tests its isomer shifts missed 37 measured ones by 0.07 mm/s on average, and its splittings were typically a quarter off, but far more in FeSi, FeP and FeSe and where d orbitals are nearly degenerate."}, "notes": ["The parameters are for atoms at rest. Velocities are for the γ ray of 14.41 keV. The splitting has the sign of eQVzz, for the excited level's tabulated quadrupole moment Q of +160 mb (Stone, IAEA, INDC(NDS)-0833, 2021).", "The isomer shift is against α-iron, at room temperature, from the density at the nucleus by a straight line that is fitted to the measured shifts of 37 sites.", "The remaining notes are on the crystal's structure and ground state.", "In a crystal of molecules, the gap in r²SCAN+rVV10 was typically 35 to 45% narrower than by G₀W₀ in our tests."], "structure": {"cell": {"a": 12.951, "b": 8.834, "c": 11.517, "beta": 100.59}, "sites": [["Fe", "4a", -0.0011, 0.2288, -0.0017], ["C", "4a", -0.0011, 0.0649, 0.6873], ["C", "4a", 0.0676, 0.1927, 0.1582], ["C", "4a", 0.1363, 0.0732, 0.33], ["C", "4a", 0.1799, 0.423, 0.1868], ["C", "4a", 0.1873, 0.2071, 0.3289], ["C", "4a", 0.2948, 0.0444, 0.0989], ["C", "4a", 0.3055, 0.2265, 0.6603], ["C", "4a", 0.3445, 0.1339, 0.0313], ["C", "4a", 0.4175, 0.1004, 0.5341], ["C", "4a", 0.4874, 0.0985, 0.9153], ["O", "4a", 0.1535, 0.3248, 0.8721], ["O", "4a", 0.377, 0.4748, 0.9118], ["N", "4a", 0.0635, 0.0664, 0.2258], ["N", "4a", 0.0879, 0.2908, 0.928], ["N", "4a", 0.1439, 0.279, 0.2247], ["N", "4a", 0.3403, 0.0971, 0.6004], ["N", "4a", 0.4189, 0.0443, 0.9927], ["N", "4a", 0.4244, 0.4155, 0.4539], ["H", "4a", -0.028, 0.2814, 0.3989], ["H", "4a", 0.0694, 0.417, 0.4561], ["H", "4a", 0.0268, 0.1207, 0.6142], ["H", "4a", 0.1137, 0.5006, 0.1651], ["H", "4a", 0.1437, -0.016, 0.3948], ["H", "4a", 0.237, 0.4703, 0.2587], ["H", "4a", 0.2552, 0.2999, 0.5974], ["H", "4a", 0.2316, 0.0672, 0.145], ["H", "4a", 0.2518, 0.2557, 0.3901], ["H", "4a", 0.2155, 0.4072, 0.1087], ["H", "4a", 0.2614, 0.1871, 0.7264], ["H", "4a", 0.3331, 0.2506, 0.0047], ["H", "4a", 0.3731, 0.2914, 0.7034], ["H", "4a", 0.4728, 0.0361, 0.832], ["H", "4a", 0.4178, 0.4698, 0.1568], ["H", "4a", 0.5025, 0.3578, 0.2612]], "relaxed_in": "r²SCAN+rVV10", "starting_structure": "a measured one from the Crystallography Open Database"}, "values": {"sites": {"Fe": {"isomer_shift_mm_per_s": -0.34, "quadrupole_splitting_mm_per_s": 0.96, "Vzz_1e21_V_per_m2": 5.41, "asymmetry": 0.65, "Vzz_axis": "at 28° to its shortest bond (to N)"}}}, "ground_state": {"method": "r²SCAN+rVV10", "program": "dft", "energy_above_hull_meV_per_atom": 307, "magnetic_order": "none"}, "notes_on_the_results": {"notes": ["By Löwdin's projections, Fe's d orbitals hold 6.70 electrons, and dxy + dx²−y² − (dxz + dyz)/2 − dz² is +0.35, with z along the axis of Vzz. These counts move charge from anions to cations, so they compare only between sites with like neighbours, and to about 0.03 electron. A positive imbalance makes Vzz more positive, but uneven p orbitals, which aren't counted, often outweigh it.", "The remaining notes are on the crystal's structure and ground state.", "Its volume ends 5% smaller than in the measured structure from which it began. The calculation leaves out thermal and zero-point expansion."]}, "run_times": {"this_property": ["r²SCAN+rVV10 single point with electric field gradients (70 atoms, 72 k-points): 44 s on 16 vCPUs (Intel Xeon).", "r²SCAN+rVV10 single point (70 atoms, 72 k-points): 70 s on 16 vCPUs (Intel Xeon).", "Together these used 30 vCPU-minutes."]}}